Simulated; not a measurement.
{"formula": "C7H6BNO2", "space_group": "P2_1/c", "property": "relaxed structure and formation energy", "method": {"name": "r²SCAN+rVV10", "program": "dft", "known_error": "On molecular and organic crystals with hydrogen in our tests, none with a Hubbard U, it put 14 formation energies 0.1 eV per atom below their measured enthalpies, and made volumes 5% too small, on average. Its competing phases and elements may have used any of our builds. Put on one zero, their energies agreed within 0.13 meV per atom in nine of ten, but about one magnetic run in fifty ended in another state."}, "notes": ["The hull is built from a list of measured and predicted phases of these elements, in the same method. Most of those were relaxed by a learned potential and then loosely by DFT, which in a few left the potential's cell as it was.", "The formation energy leaves out zero-point energy, which matters with so much hydrogen.", "The cohesive energy is relative to free atoms, and not to free molecules.", "An organic compound can lie far above the hull and still keep, since its bonds change only over high barriers.", "The groups are judged by their atoms' distances, and leave out bonds to metals.", "A label such as C1 counts that element's sites, in the structure's order.", "The formation energy is relative to graphite, H₂ molecules, α-rhombohedral B, O₂ molecules and N₂ molecules.", "Our list of phases has no other structure of this formula, so none was compared.", "In a crystal of molecules, the gap in r²SCAN+rVV10 was typically 35 to 45% narrower than by G₀W₀ in our tests."], "structure": {"cell": {"a": 3.654, "b": 15.732, "c": 11.299, "beta": 91.46}, "sites": [["C", "4e", -0.0095, 0.2275, 0.1871], ["C", "4e", 0.0353, 0.5966, 0.8416], ["C", "4e", 0.1117, 0.1299, 0.7635], ["C", "4e", 0.1187, 0.2186, 0.7762], ["C", "4e", 0.1572, 0.7392, 0.9171], ["C", "4e", 0.171, 0.6508, 0.9308], ["C", "4e", 0.3202, 0.6152, 0.0367], ["H", "4e", 0.0062, 0.1592, 0.1981], ["H", "4e", 0.0508, 0.5286, 0.8555], ["H", "4e", 0.2329, 0.2456, 0.8573], ["H", "4e", 0.2615, 0.719, 0.4863], ["H", "4e", 0.4003, 0.5308, 0.2672], ["H", "4e", 0.4088, 0.0705, 0.037], ["B", "4e", 0.2724, 0.0722, 0.8657], ["O", "4e", 0.2964, 0.1066, 0.9753], ["O", "4e", 0.3915, 0.5096, 0.3484], ["N", "4e", 0.4387, 0.5856, 0.1233]], "relaxed_in": "r²SCAN+rVV10", "before_relaxation": {"source": "a measured one from the Crystallography Open Database", "space_group": "P2_1/c", "cell": {"a": 3.806, "b": 16.156, "c": 11.459, "beta": 93.47}, "sites": [["C", "4e", 0.0031, 0.232, 0.1862], ["C", "4e", 0.0235, 0.5974, 0.8422], ["C", "4e", 0.1246, 0.1296, 0.7621], ["C", "4e", 0.1325, 0.2157, 0.7742], ["C", "4e", 0.1439, 0.7354, 0.9171], ["C", "4e", 0.1576, 0.6501, 0.9306], ["C", "4e", 0.3091, 0.6146, 0.0374], ["H", "4e", 0.0151, 0.1749, 0.1964], ["H", "4e", 0.033, 0.5404, 0.8532], ["H", "4e", 0.2276, 0.2386, 0.8436], ["H", "4e", 0.2322, 0.7299, 0.4767], ["H", "4e", 0.3813, 0.5175, 0.2794], ["H", "4e", 0.4003, 0.073, 0.0184], ["B", "4e", 0.2827, 0.0732, 0.8644], ["O", "4e", 0.3143, 0.107, 0.9719], ["O", "4e", 0.3906, 0.5065, 0.3494], ["N", "4e", 0.4238, 0.5859, 0.1224]]}}, "values": {"formation_energy_eV_per_atom": -0.372, "energy_above_hull_meV_per_atom": 244, "cohesive_energy_eV_per_atom": 5.36, "band_gap_eV": 3.65, "gap_is_direct": false, "least_direct_gap_eV": 3.86, "density_g_per_cm3": 1.5, "volume_Å3_per_atom": 9.55, "magnetic_order": "none", "covalent_groups_of_non_metals_per_formula_unit": {"C7H6BNO2": 1}, "dimensions_of_bonding": 0, "is_polar": false, "nearest_neighbours_Å": {"H–O": 0.98, "C–H": 1.08, "C–N": 1.16, "B–O": 1.35, "C–C": 1.39}, "neighbours": {"C1, C2, C4 and C5": "1 H at 1.08 Å and 2 C at 1.39 to 1.40 Å (C–C–C 119 to 122°)", "C3": "2 C at 1.39 and 1.40 Å (118° apart) and 1 B at 1.57 Å", "C6": "3 C (2 at 1.40 and 1 at 1.42 Å)", "C7": "1 N at 1.16 Å and 1 C at 1.42 Å (N–C–C 179°)", "H1, H2, H3 and H4": "1 C at 1.08 Å", "H5": "1 O at 0.98 Å, facing 1 N at 1.85 Å (O–H···N 172°)", "H6": "1 O at 0.98 Å, facing 1 O at 1.76 Å (O–H···O 178°)", "B": "2 O at 1.35 and 1.37 Å (119° apart) and 1 C at 1.57 Å", "O1 and O2": "1 H at 0.98 Å and 1 B at 1.35 to 1.37 Å", "N": "1 C at 1.16 Å"}, "lowest_mixture_of_other_formulas": [{"formula": "C", "share_of_atoms": 0.382}, {"formula": "NH4B3O5", "space_group": "C2/c", "share_of_atoms": 0.255, "formation_energy_eV_per_atom": -1.793, "structure_is_from": "the Materials Project"}, {"formula": "CH4", "space_group": "I-43m", "share_of_atoms": 0.147, "formation_energy_eV_per_atom": -0.258, "structure_is_from": "the Materials Project"}, {"formula": "NH3·H2O", "space_group": "Pbca", "share_of_atoms": 0.137, "formation_energy_eV_per_atom": -0.675}, {"formula": "NH3", "space_group": "P2_13", "share_of_atoms": 0.078, "formation_energy_eV_per_atom": -0.365, "structure_is_from": "the Materials Project"}], "energy_above_that_mixture_meV_per_atom": 244}, "measured": ["Measured at an unlisted temperature: a = 3.806 Å, b = 16.156 Å, c = 11.459 Å and β = 93.47° (Acta Crystallographica E, 2018; COD 2242404). The relaxed volume is 7.7% smaller. In the measured cell, the relaxed fractional coordinates put every atom but H within 0.09 Å of its measured place, and every H within 0.27 Å. A measured place of H is often rough, above all where it was found with X-rays, which hardly see H and put it too near the atom that it is bonded to."], "notes_on_the_results": {"notes": ["DFT reaches this structure both by itself and after a learned potential has taken the relaxation's first steps. No distortion of lower symmetry was looked for, except any that an order of spins or orbitals brings, so the crystal may be unstable against one.", "Its volume ends 8% smaller than in the measured structure from which it began. The calculation leaves out thermal and zero-point expansion.", "The strongest bonds, judged by their lengths, form separate C₇H₆BO₂N groups, and the shortest contact between those is H–O at 1.76 Å. Between atoms other than H it is O–O at 2.74 Å.", "No moments survive from a start with parallel spins.", "The band gap is indirect, from Γ to the zone-boundary point k = (0.5, 0, 0). The least direct gap lies at Γ. Here k is in the reciprocal axes of the conventional cell."]}, "run_times": {"relaxation_and_ground_state": ["The learned potential PET-MAD, first guess at the structure, which DFT may not use (68 atoms): 26 s on 4 vCPUs (AMD EPYC).", "r²SCAN+rVV10 single point, 2 runs (68 atoms, 12 k-points, spin-polarised): 9 to 26 s each on 16 vCPUs.", "r²SCAN+rVV10 relaxation, 5 runs (68 atoms): from 10 s (10 k-points, 6 steps) to 27 s (10 k-points, 9 steps) on 16 vCPUs, summing to 88 s.", "r²SCAN+rVV10 single point with band energies, 3 runs (68 atoms, 16 k-points): from 10 s (bands at 25 k-points) to 21 s (bands at 15 k-points) on 16 vCPUs, summing to 50 s.", "Together these used 48 vCPU-minutes."]}}